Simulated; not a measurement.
{"step": "SiH3N(CH3)2* → SiH2N(CH3)2* + H*", "covered_by": "N(CH3)2*, 6 in the cell, or 3.9 a nm²", "face": "TaSi₂(10-12)", "about": "Part of a network of reactions for the thermal atomic layer deposition of TaSi2 on itself. The slab was cut from the crystal at rev-vdW-DF2's lattice (a = 4.800, c = 6.586 Å), and is 7.6 Å thick, with its lowest 52% of atoms held and Si outermost. In rev-vdW-DF2 it had the lowest surface energy of 24 endings of 6 low-index faces that aren't polar, each in its smallest cell, at chemical potentials midway between those of the film's equilibria with its two neighbouring solids. In rev-vdW-DF2's tests of this slab with Cl, CO and an adatom, a finer k-mesh than the energies' moved an energy of adsorption by up to 0.009 eV (0.6%), a wider cell (where the site was the same) by 0.01 eV (0.7%), and more held layers by 0.06 eV (3.8%), where the percentages are of those energies' mean size.", "method": "Plane-wave PAW DFT in our DFT code. rev-vdW-DF2 made the structures and vibrations, from starts that learned potentials proposed, and r²SCAN+rVV10, optB88-vdW and RPBE are single points on those structures. optB88-vdW is close kin to rev-vdW-DF2, so their agreement shows little. RPBE has no dispersion, so it binds large fragments too weakly, to the slab and to each other. A star marks what is adsorbed. Energies are electronic, with no zero-point energy unless they say so. PET-MAD ran with D3 dispersion. The slab is Ta27Si60, with its lowest 45 atoms held, in a cell of 1.53 nm² by 25 Å, with a dipole correction. Its k-mesh is 2×2 shifted for structures and 3×3 shifted for energies, which are extrapolated from a Gaussian smearing of 0.2 eV. Each energy had a search for lower electronic states. rev-vdW-DF2's also tested for a magnet, and the other methods have spin only where it found one. In a bond or a structure the slab's atoms are marked (s) and the layer's (l), and z is from the slab's highest atom under the layer alone. Atoms count as bonded within 1.22 times the sum of their covalent radii plus 0.1 Å, and hollows of different stacking aren't told apart. Wavenumbers are with the slab held still, so by the reduced mass the stretch of a bond to one of its atoms is too low, by up to about half where that atom is much the lighter. The layer is held still too, so the stretch of a heavy atom's bond to one of its light atoms can be several times too low. The layer's copies are spectators, and whatever the equation names is added to them. Every structure has that same count, which stay whole on the slab but are arranged anew, and its energy is taken against the layer alone, as its own search arranged it, which needn't be the lowest way. What is added can squeeze the spectators into the rest of a small cell, which can cost more than on a wide face at this coverage. Only a metal atom that is added, bare or in a complex, may bond to spectators, and not if one of its ligands is their like. Any other bond to one counts as another species, and so as another step. Whether such a layer would form, or last at a process's temperature, isn't tested here. Each reactant and product is at its lowest found, in a cell of its own with the whole layer. But SiH3N(CH3)2* was sought by landing the free molecule, so a lower form may lie behind a barrier. A path may pass through such a form, and the values still count from the given one.", "the_layer_alone_in_rev-vdW-DF2": {"copies_by_their_bonds": {"N to 1 Si and 1 Ta": 3, "N to 1 Si": 3}}, "search": "The learned potential PET-MAD began 18 scans and 40 guesses with the bonds half made, tried tops in 64 further arrangements of the spectators, and refined the lowest. DFT tried 3 of its lowest paths, and a lower one may exist. Moves between sites, of the spectators too, are taken to be faster than the step.", "known_errors": ["Against 15 barriers of small molecules on Ru, Rh, Ir and NiAl, derived from measurements (three are those of functionals that match molecular beams, one of them RPBE), the mean absolute error was 0.41 eV (46% of the mean size) in rev-vdW-DF2, 0.50 (55%) in r²SCAN+rVV10, 0.35 (39%) in optB88-vdW and 0.16 (18%) in RPBE. On average rev-vdW-DF2 put the 7 from the gas 0.56 eV (77%) too low, the 5 splittings on the surface 0.29 eV (31%) too low and the 3 recombinations 0.28 eV (22%) too high. In rev-vdW-DF2, 29 differences between them of over 0.2 eV (0.87 on average) were 58% off, and 86% had the right sign. So rev-vdW-DF2 missed our pass mark (0.2 eV and 25%, with differences under 50% off and 85% right in sign). RPBE met it. Trends between faces are barely tested. No measured case had a halogen, a precursor or a large ligand, or was on Mo or a silicide.", "That check is of clean faces. Among spectators only two values were checked, water's binding among O on Ru and CO's barrier to burning among O on Rh (with 0.44 of a layer, against the measured 0.5), and the mean absolute error was 0.18 eV (20% of the mean size) in rev-vdW-DF2, 0.33 (37%) in r²SCAN+rVV10, 0.18 (21%) in optB88-vdW and 0.27 (30%) in RPBE. These are too few for a pass.", "A lower arrangement may exist. A fragment that is no step's reactant has seldom had such a start.", "Of 161 random states and tops on covered faces, a search twice as long from another seed found one lower by over 0.1 eV for 29 (18%), by 1.12 eV at most, and only a higher one for 25. It found one for 1 of the 2 that had none.", "In 14 random cases with no spin in the narrower cells, VASP's r²SCAN+rVV10 gave the saddles' heights over their two ends within 0.008 eV of this program's on average (1.0% of their mean size), and 0.04 eV at worst."], "outcome": "On the lowest proposed path DFT found no saddle, and its start relaxed straight to the products. The top is no stationary point: DFT relaxed it with its reacting coordinates held where PET-MAD's path was highest, and with springs on any other bond within the adsorbate that was about to part.", "top_above_the_reactants_eV": {"covered": {"rev-vdW-DF2": -0.03, "r²SCAN+rVV10": -0.16, "optB88-vdW": 0.21, "RPBE": 1.05, "range": "1.21 eV, 334% of their mean size (0.37 eV without RPBE)"}, "clean": {"rev-vdW-DF2": 0.1, "r²SCAN+rVV10": 0.1, "optB88-vdW": 0.12, "RPBE": 0.13}}, "top_above_the_free_molecule_eV": {"covered": {"rev-vdW-DF2": -0.4, "r²SCAN+rVV10": -0.57, "optB88-vdW": -0.31, "RPBE": 1.36, "range": "1.93 eV, 292% of their mean size (0.26 eV without RPBE)", "signs": "differ, but only by RPBE's"}, "clean": {"rev-vdW-DF2": -1.55, "r²SCAN+rVV10": -1.73, "optB88-vdW": -1.36, "RPBE": -0.38}}, "rates": {"about": "By transition-state theory, at kT/h over the highest in free energy of the top and the two sides, with no tunnelling, diffusion or count of equivalent paths. Where two fragments meet, a constant is per site, and is to be multiplied by both coverages. The adsorbate's atoms vibrate harmonically on a rigid slab, with imaginary modes and those under 50 cm⁻¹ raised to that, which understates the entropy of what is loosely bound. They leave out the layer's own vibrations and the entropy of its arrangements. The products apart have no energy here, so no rise to them is counted.", "°C": [200, 300, 400], "forward": {"rev-vdW-DF2_zero_point_change_to_the_top_eV": -0.05, "rev-vdW-DF2_prefactor_over_the_top_at_300_°C_per_s": "6.7e+09", "log10_rate_constant_per_s": {"rev-vdW-DF2": [10.7, 10.5, 10.4], "r²SCAN+rVV10": [12.0, 11.6, 11.3], "optB88-vdW": [8.1, 8.4, 8.6], "RPBE": [-0.8, 1.0, 2.3], "range": [12.8, 10.6, 9.0], "range_without_RPBE": [3.9, 3.2, 2.7]}}, "from_the_gas": {"about": "Of an ideal gas that is trapped at every collision, and then either leaves or takes this step, on 15 sites a nm². It assumes a free way to where the path begins, which may be a ready hole in the layer, so the real chance may be orders of magnitude lower.", "collisions_per_site_and_s_at_10_Pa": [9300.0, 8500.0, 7800.0], "log10_chance_per_collision_if_the_way_in_is_free": {"rev-vdW-DF2": [-2.1, -2.7, -3.2], "r²SCAN+rVV10": [-0.5, -1.3, -1.9], "optB88-vdW": [-3.0, -3.5, -3.9], "RPBE": [-20.8, -18.2, -16.4], "range": [20.3, 16.9, 14.5], "range_without_RPBE": [2.5, 2.2, 2.0]}}}, "in_rev-vdW-DF2": {"apart": {"SiH3N(CH3)2*": "it lies clear of the slab", "H*": "H to 2 Ta"}, "along_the_path": {"top": {"eV_against_the_top_on_the_structures_mesh": 0.0, "parting_Si10–H13_Å": 2.05, "bonded": "N to 1 Si; Si to 2 Si and 2 Ta; H to 1 Ta (×2)"}, "after": {"eV_against_the_top_on_the_structures_mesh": -0.11, "parting_Si10–H13_Å": 2.68, "bonded": "N to 1 Si; Si to 2 Si and 2 Ta; H to 1 Ta; H to 1 Si and 1 Ta"}}, "at_the_top": {"bonds_to_the_slab_Å": {"N5–Si(s)": [2.23], "Si10–Ta(s)": [2.5, 2.85], "Si10–Si(s)": [2.68, 2.9], "H11–Ta(s)": [2.02], "H13–Ta(s)": [1.82]}, "own_bonds_Å": {"C1–N5": 1.48, "N5–C6": 1.47, "N5–Si10": 1.87, "Si10–H11": 1.63, "Si10–H12": 1.51}, "bader_charge_e": -0.7, "bader_charges_e": {"C1": 0.29, "N5": -1.38, "C6": 0.29, "Si10": 1.67}, "work_function_eV": {"the_layer_alone": 3.4, "with_it": 3.28}, "wavenumbers_cm-1": "302i 98 141 171 182 211 251 287 326 346 394 412 479 533 569 693 832 879 1017 1071 1101 1139 1194 1202 1369 1397 1427 1429 1444 1446 1451 1759 2047 2887 2906 2954 2982 2999 3031", "to_the_nearest_spectators_Å": ["H13–H(l) 1.93", "H2–H(l) 2.17", "H9–H(l) 2.22"], "structure_Å": "C1 0.00 0.00 2.70; H2 -0.71 -0.70 3.17; H3 0.76 -0.58 2.16; H4 0.49 0.60 3.49; N5 -0.74 0.87 1.76; C6 -1.84 1.52 2.50; H7 -1.42 2.26 3.22; H8 -2.42 0.77 3.06; H9 -2.50 2.04 1.80; Si10 0.45 2.06 0.95; H11 -0.40 3.41 0.63; H12 1.09 2.62 2.20; H13 1.90 0.62 0.79; Si(s) -0.90 -0.25 -0.16; Ta(s) 0.06 3.77 -1.30; Ta(s) 1.52 0.86 -0.97; Si(s) 2.45 3.27 -0.36; H(l) 2.98 0.53 2.39; H(l) -2.20 -2.16 2.59; H(l) -4.04 0.48 1.40"}}, "notes": ["SiH3N(CH3)2* is bound differently on the clean face (N to 1 Si; Si to 1 Si and 2 Ta; H to 1 Ta (×2)), so the two faces' values are of unlike states.", "Where a top lies below the reactants or the products, the barrier is only the rise to the higher of those.", "In RPBE the reactant lies above the free molecule at this structure, so barriers and rates from that state mean little there."], "doubts": ["The barrier to getting through the layer from the gas has no estimate here, and may be what limits this step.", "Some of these results are doubtful; see the notes after them."], "notes_on_the_results": {"doubts": ["In rev-vdW-DF2 2 of 5 starts of SiH3N(CH3)2* didn't stay as they were. The lowest of those became SiH2N(CH3)2* + H*, 0.13 eV below the given state, which may be short-lived.", "On PET-MAD 6 of 56 starts of SiH3N(CH3)2* broke up, so it may split where it reaches the slab, as most of those starts put it in a ready hole in the layer. Its state is only the lowest that stayed whole.", "In rev-vdW-DF2 1 of 3 starts of SiH3N(CH3)2* on the clean face didn't stay as they were. The lowest of those became SiH2N(CH3)2* + H*, 0.13 eV above the given state, which may be short-lived.", "H*, with the layer, moves an atom of the slab by about 1.41 Å, so it doesn't simply lie on the face as that was cut.", "Another path has a saddle in rev-vdW-DF2, at +0.47 eV from this top."]}, "run_times": ["a search for a fragment's layers with the learned potential PET-MAD (195 atoms): 5,855 s on 16 vCPUs (Intel Xeon).", "anneals by molecular dynamics, and relaxations with a learned potential, and not DFT (141 atoms): 106 s on one shared H100.", "relaxations with a learned potential, and not DFT (141 atoms): 1 s on one shared H100.", "rev-vdW-DF2 relaxation of a slab in our DFT code, 5 runs (141 atoms): 194 to 1,135 s each on 16 vCPUs (AMD EPYC, Intel Xeon).", "rev-vdW-DF2 single point on a slab in our DFT code, with a search for lower electronic states, 3 runs (141 to 154 atoms): 39 to 672 s each on 16 vCPUs (AMD EPYC, Intel Xeon).", "a search for a fragment's poses with the learned potential PET-MAD (100 atoms): 940 s on 16 vCPUs (AMD EPYC).", "a search for a step's saddles with the learned potential PET-MAD, 2 runs (100 to 154 atoms): 692 to 1,940 s each on 16 vCPUs (Intel Xeon).", "a search for a fragment's poses among spectators with the learned potential PET-MAD (154 atoms): 2,273 s on 16 vCPUs (Intel Xeon).", "rev-vdW-DF2 search for a saddle and its ends in our DFT code, with the learned potential PET-MAD choosing the steps (154 atoms): 1,974 s on 16 vCPUs (AMD EPYC).", "r²SCAN+rVV10 single point on a slab in our DFT code, with a search for lower electronic states, 2 runs (141 to 154 atoms): 370 to 537 s each on 16 vCPUs (AMD EPYC, Intel Xeon).", "optB88-vdW single point on a slab in our DFT code, with a search for lower electronic states, 2 runs (141 to 154 atoms): 73 to 107 s each on 16 vCPUs (AMD EPYC).", "RPBE single point on a slab in our DFT code, with a search for lower electronic states, 2 runs (141 to 154 atoms): 116 to 128 s each on 16 vCPUs (AMD EPYC, Intel Xeon).", "rev-vdW-DF2 force constants of an adsorbate by finite differences in our DFT code, 3 runs (154 atoms): 452 to 1,688 s each on 16 vCPUs (AMD EPYC, Intel Xeon)."]}